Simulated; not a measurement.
{"formula": "Ca2Cu3AgAs4", "space_group": "P-4m2", "property": "orbital make-up of the electronic states", "method": {"name": "r²SCAN, with Löwdin's projections of the states", "program": "our DFT code", "known_error": "In our tests on 61 crystals, our DFT code and VASP agreed within 0.05 eV on a centre and 1 point on a share nine times in ten, but another choice of orbitals often changes a share by 10 to 60% of itself, and typically moves a centre by 0.1 eV, or by 0.3 for an early metal's d and 0.7 for a metal's p."}, "notes": ["Our DFT code projects the states on free atoms' orbitals, made orthogonal by Löwdin's method, and our own script averages over energy, so counts and shares are approximate.", "A shell's centre is the mean energy of the middle 80% of its filled states, over all its element's atoms, and its marks are the means around their 10% and 90% points. Its count includes its share of the bonds, so a formally empty shell has one too.", "Energies are from the Fermi level, and states are counted down to −12 eV, or −17 for As 4s and As 4p. A shell may have gaps between its marks, so its centre is a mean and needn't be a level. Weight in a distant band can pull a mark far out, and the centre too.", "Densities of states are of both spins, and are converged to about 5%, except beside narrow peaks and in dips. Those at the Fermi level are averaged over about 0.1 eV, so beside a steep edge they take in its tail.", "The rest of the states lies in shells that aren't named, such as most elements' outer s, or in no orbital, as between the atoms. Most metals' empty p shells aren't projected on, so their neighbours' counts and shares take in part of that weight.", "The empty d shell of Ca is projected on for the shares, and not for the counts.", "The d shell of Ca is wide enough to take in part of the neighbours' states, so its weight at the Fermi level can be too high."], "structure": {"cell": {"a": 4.204, "c": 10.44}, "sites": [["Ca", "2g", 0, 0.5, 0.2482], ["Cu", "1a", 0, 0, 0], ["Cu", "2g", 0, 0.5, 0.6267], ["Ag", "1b", 0.5, 0.5, 0], ["As", "1c", 0.5, 0.5, 0.5], ["As", "1d", 0, 0, 0.5], ["As", "2g", 0, 0.5, 0.8522]], "relaxed_in": "r²SCAN", "starting_structure": "a calculated one from the Alexandria database"}, "values": {"filled_shells": {"Cu 3d": {"electrons_per_atom": 9.7, "centre_eV": -3.22, "lower_mark_eV": -4.5, "upper_mark_eV": -1.9}, "Ag 4d": {"electrons_per_atom": 9.8, "centre_eV": -5.12, "lower_mark_eV": -5.9, "upper_mark_eV": -3.1}, "As 4s": {"electrons_per_atom": 1.8, "centre_eV": -11.2, "lower_mark_eV": -13.0, "upper_mark_eV": -5.0}, "As 4p": {"electrons_per_atom": 4.2, "centre_eV": -3.48, "lower_mark_eV": -6.1, "upper_mark_eV": -0.8}}, "states_at_the_fermi_level_per_eV_per_atom": 0.31, "mean_states_per_eV_per_atom_in_ranges_from_the_fermi_level": {"−1.5 to 0 eV": 0.45, "−0.3 to 0 eV": 0.31, "0 to 0.3 eV": 0.25, "0 to 1.5 eV": 0.14}, "shares_at_the_fermi_level_percent": {"As 4p": 60, "Cu 3d": 18, "Ca 3d": 10, "Ag 4d": 4, "As 4s": 3, "the rest": 5}, "states_at_the_fermi_level_per_eV_per_atom_of_its_element": {"Ca 3d": 0.15, "Cu 3d": 0.19, "Ag 4d": 0.12, "As 4s": 0.027, "As 4p": 0.47}}, "ground_state": {"method": "r²SCAN", "program": "our DFT code", "energy_above_hull_meV_per_atom": 48, "magnetic_order": "none"}, "notes_on_the_results": {"notes": ["Within 1.5 eV of the Fermi level the density of states, per eV and atom and averaged over about 0.1 eV, is highest (0.73) at the lower end of that range. Within 1.5 eV of the Fermi level it is lowest (0.087) at +1.05 eV."]}, "run_times": {"this_property": ["Our DFT code, r²SCAN single point with density of states, 2 runs (10 atoms, 324 k-points, 1,792-point k-mesh for the density of states): 24 to 43 s each on 16 vCPUs.", "Of these, the runs added for the analysis of the shells (methods run: r²SCAN) used 11 vCPU-minutes.", "Of these, the runs added for the analysis of the Fermi level (methods run: r²SCAN) used 6.4 vCPU-minutes.", "A calculation may also rest on runs that weren't added for it."]}}